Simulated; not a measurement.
{"formula": "SrIn2", "space_group": "P6_3/mmc", "property": "electron–phonon coupling and superconductivity", "method": {"name": "Harmonic phonons and their coupling to the electrons by linear response in r²SCAN, without spin–orbit coupling, and then the isotropic Eliashberg equations, with an assumed μ* of 0.13, the conventional value (arXiv:cond-mat/9604124), which we take at the phonons' root mean square energy", "program": "dft", "known_error": "In our tests on 39 superconductors it gave 0.3 to 5.5 times the measured transition temperature, and typically 1.3 times, on 20 its λ was typically 1.5 times the value inferred from experiment, and a few metals that hardly superconduct, or don't, got transitions of up to 12 K."}, "notes": ["The mesh of phonons stands for a supercell 15 Å wide. The electrons' smearing of 0.4 eV, with which the phonons were calculated, can hide a weak charge-density wave. For the sums over the Fermi surface, the phonons and their coupling were interpolated onto a much denser mesh.", "A transition temperature of zero means that none was found down to 0.1 K."], "caution": "Some of these results are doubtful; see the notes after them.", "structure": {"cell": {"a": 5.038, "c": 8.136}, "sites": [["Sr", "2b", 0, 0, 0.25], ["In", "4f", "1/3", "2/3", 0.0471]], "relaxed_in": "r²SCAN", "starting_structure": "a calculated one from the Materials Project"}, "values": {"electron_phonon_coupling_lambda": 0.09, "lambda_by_the_element_that_moves": {"Sr": 0.03, "In": 0.06}, "three_lowest_branches_share_of_lambda_percent": 24, "most_strongly_coupled_share_of_the_zone_that_gives_half_of_lambda_percent": 10, "superconducting_temperature_K": 0.0, "superconducting_temperature_at_other_mu_star_K": {"0.10": 0, "0.16": 0}, "superconducting_temperature_anisotropic_K": 0.0, "sommerfeld_coefficient_with_phonon_enhancement_mJ_per_K2_per_mol_of_formula_units": 0.74, "states_of_both_spins_at_fermi_level_per_eV_per_atom": 0.1, "plasma_energy_eV": 1.6, "root_mean_square_fermi_speed_1e6_m_per_s": 0.55, "coupling_weighted_logarithmic_mean_phonon_energy_meV": 10, "coupling_weighted_root_mean_square_phonon_energy_meV": 12, "lambda_times_mean_square_phonon_energy_meV2": 13, "phonon_energy_below_which_half_of_lambda_lies_meV": 11, "highest_phonon_energy_meV": 20}, "ground_state": {"method": "r²SCAN", "program": "dft", "energy_above_hull_meV_per_atom": 0, "magnetic_order": "none"}, "notes_on_the_results": {"notes": ["The density of states is averaged over much less than 0.1 eV, and a mean over that range differs from it.", "With an eighth of the points on the mesh for the Fermi surface, λ comes out 3% lower. The density of states on the mesh for the Fermi surface is 6% below the converged one, so λ is probably about as much too low. The figure that is given for the states at the Fermi level is the converged one, and not the mesh's. The phonons' own mesh wasn't refined. At q = (0.5, 0, 0) and q = (0.5, 0, 0.5) in the reciprocal axes of the cell that is given, where a distortion would double the primitive cell, the phonons are merely interpolated, so an instability there could be missed.", "The remaining notes are on the crystal's structure and ground state.", "Learned potentials relaxed some other structures of this formula and put them higher, and DFT didn't calculate them, so one may still be lower."]}, "run_times": {"this_property": ["r²SCAN single point, 2 runs (6 atoms): 6 s (75 k-points) and 11 s (600 k-points) on 4 vCPUs (AMD EPYC).", "r²SCAN relaxation (6 atoms, 320 k-points, 3 steps): 14 s on 4 vCPUs (AMD EPYC).", "r²SCAN DFPT electron–phonon coupling with its ground state, Boltzmann resistivity and Eliashberg equations (6 atoms, 144 k-points, 18-point q-mesh, 3,888-point fine k- and q-mesh): 22 min on 16 vCPUs (AMD EPYC).", "Together these used 6.0 vCPU-hours."]}}